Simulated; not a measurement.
{"formula": "NbPd2Se3", "space_group": "P2_1/m", "property": "relaxed structure and formation energy", "method": {"name": "r²SCAN+rVV10", "program": "dft", "known_error": "On layered crystals in our tests, it missed measured formation enthalpies by 0.08 eV per atom and volumes by 1.9% on average. Its competing phases and elements may have used any of our builds. Put on one zero, their energies agreed within 0.13 meV per atom in nine of ten, but about one magnetic run in fifty ended in another state."}, "notes": ["A learned potential took the relaxation's first steps, and DFT finished it. No distortion of lower symmetry was looked for, except any that an order of spins or orbitals brings, so the crystal may be unstable against one.", "The hull is built from a list of measured and predicted phases of these elements, in the same method. Most of those were relaxed by a learned potential and then loosely by DFT, which in a few left the potential's cell as it was.", "In our tests the cohesive energies of 22 transition metals missed by 0.4 eV per atom on average, and a compound carries its elements' errors in proportion.", "The states at the Fermi level are averaged over about 0.1 eV.", "A label such as Pd1 counts that element's sites, in the structure's order.", "The formation energy is relative to fcc Pd (ferromagnetic in r²SCAN+rVV10, unlike the real metal; the moments lower that metal by about 10 meV per Pd atom), bcc Nb and trigonal Se.", "Our list of phases has no other structure of this formula, so none was compared."], "values": {"formation_energy_eV_per_atom": -0.576, "energy_above_hull_meV_per_atom": 94, "cohesive_energy_eV_per_atom": 4.54, "band_gap_eV": 0.0, "states_at_fermi_level_per_eV_per_atom": 0.56, "unenhanced_sommerfeld_coefficient_mJ_per_K2_per_mol_of_atoms": 1.31, "density_g_per_cm3": 7.17, "volume_Å3_per_atom": 20.94, "magnetic_order": "none", "dimensions_of_bonding": 2, "is_polar": false, "nearest_neighbours_Å": {"Pd–Se": 2.47, "Nb–Se": 2.53}, "neighbours": {"Pd1": "4 Se (3 at 2.54 and 1 at 2.90 Å), 2 Pd at 2.72 Å and 3 Nb (1 at 2.80 and 2 at 2.90 Å)", "Pd2": "4 Se (2 at 2.47, 1 at 2.54 and 1 at 2.67 Å), 2 Pd at 2.81 Å and 2 Nb at 2.87 Å [PdSe₄ tetrahedron, angles 94 to 114°]", "Nb": "5 Se (1 at 2.53, 2 at 2.65 and 2 at 2.68 Å) and 5 Pd (1 at 2.80, 2 at 2.87 and 2 at 2.90 Å)", "Se1": "3 Pd (2 at 2.47 and 1 at 2.67 Å) and 1 Nb at 2.53 Å", "Se2": "3 Pd (2 at 2.54 and 1 at 2.90 Å) and 2 Nb at 2.68 Å", "Se3": "2 Pd at 2.54 Å and 2 Nb at 2.65 Å"}, "shortest_distances_of_other_pairs_Å": {"Nb–Nb": 3.6}, "lowest_mixture_of_other_formulas": [{"formula": "Nb2Pd3Se8", "space_group": "Pbam", "share_of_atoms": 0.677, "formation_energy_eV_per_atom": -0.716, "structure_is_from": "the Materials Project"}, {"formula": "NbPd8", "space_group": "I4/mmm", "share_of_atoms": 0.188, "formation_energy_eV_per_atom": -0.303, "structure_is_from": "OQMD"}, {"formula": "PdNb4Se8", "space_group": "P6_3/mmc", "share_of_atoms": 0.135, "formation_energy_eV_per_atom": -0.952, "structure_is_by_analogy": true}], "energy_above_that_mixture_meV_per_atom": 94}, "structure": {"cell": {"a": 7.135, "b": 3.602, "c": 9.903, "beta": 99.15}, "sites": [["Pd", "2e", 0.0814, 0.25, 0.4241], ["Pd", "2e", 0.6131, 0.25, 0.0866], ["Nb", "2e", 0.2118, 0.25, 0.7057], ["Se", "2e", 0.5582, 0.25, 0.8136], ["Se", "2e", 0.69, 0.25, 0.4705], ["Se", "2e", 0.9689, 0.25, 0.167]], "relaxed_in": "r²SCAN+rVV10", "before_relaxation": {"source": "a calculated one from the Alexandria database", "space_group": "P2_1/m", "cell": {"a": 7.476, "b": 3.624, "c": 10.346, "beta": 102.5}, "sites": [["Pd", "2e", 0.0783, 0.25, 0.4293], ["Pd", "2e", 0.6088, 0.25, 0.0886], ["Nb", "2e", 0.2159, 0.25, 0.703], ["Se", "2e", 0.5539, 0.25, 0.819], ["Se", "2e", 0.6924, 0.25, 0.4669], ["Se", "2e", 0.9554, 0.25, 0.178]]}}, "notes_on_the_results": {"notes": ["Through its 4 Se, Pd1 shares edges with 2 Pd and 3 Nb, and corners with 3 Pd (Pd–Se–Pd 90 to 117°) and 2 Nb. Through its 4 Se, Pd2 shares edges with 2 Pd and 2 Nb, and corners with 3 Pd (Pd–Se–Pd 94 to 117°) and 1 Nb. Through its 5 Se, Nb shares edges with 5 Pd and 2 Nb, and corners with 3 Pd.", "The strongest bonds, judged by their lengths, form layers, and the shortest contact between those is Se–Se at 3.38 Å.", "No lower state came from starting with parallel or opposed spins."]}, "run_times": {"relaxation_and_ground_state": ["The learned potential PET-MAD, first guess at the structure, which DFT may not use (12 atoms): 11 s on 4 vCPUs (Intel Xeon).", "r²SCAN+rVV10 single point (12 atoms, 36 k-points, spin-polarised): 20 s on 4 vCPUs (AMD EPYC).", "r²SCAN+rVV10 single point, 11 runs (light settings): from 5 s (12 atoms, 140 k-points) to 66 s (24 atoms, 72 k-points, spin-polarised) on 16 vCPUs, summing to 3.2 min.", "r²SCAN+rVV10 relaxation, 2 runs (12 atoms): 18 s (360 k-points, 5 steps) and 44 s (140 k-points, 9 steps) on 16 vCPUs.", "r²SCAN+rVV10 single point with band energies (12 atoms, 168 k-points, bands at 266 k-points): 16 s on 16 vCPUs (AMD EPYC).", "Together these used 75 vCPU-minutes."]}}